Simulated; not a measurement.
{"series": "Responses to fields and strains: Hf0.5Zr0.5O2 with n Ge on cation sites, in a cell of 32 formula units, as a (001) film at 0% strain", "what_changes": "the number n", "about": "These values are gathered from the members' own records, and the series may have further members that aren't given here. A pair of members is compared in the methods that have both. The methods disagree on it if two put it in opposite orders, each by more than any stated margin, and it's otherwise too close to tell if one is within that margin. Signs are counted likewise. A percentage is null where the mean size is within the margin. Agreement between methods doesn't show that they're right.", "quantities": [{"quantity": "the polar phase's static permittivity normal to the film", "methods_and_checks": ["DFT, for one domain at 0 K, from structures that the learned potential PET-MAD proposed. Each functional has its own relaxations. Against measurements, the static permittivity of stress-free cells in r²SCAN+rVV10 had errors of −31 to +145% (8 values) in HfO2 and its alloys and −11 to +27% (6 values) in ZrO2 and its alloys."], "members": [{"member": "n = 0 (Hf16Zr16O64)", "r²SCAN+rVV10": 23.8, "r²SCAN": 24.6, "PBEsol": 24.6, "LDA": 23.0}, {"member": "n = 2 (Hf15Zr15Ge2O64)", "r²SCAN+rVV10": 26.7, "r²SCAN": 28.2, "PBEsol": 27.4, "LDA": 25.3}], "agreement": {"margin": 0.3, "all methods": {"on_each_member's_sign": {"agree": 2, "disagree": 0}, "on_each_pair's_order": {"agree": 1, "disagree": 0}}, "r²SCAN against r²SCAN+rVV10": {"on_each_member's_sign": {"agree": 2, "disagree": 0}, "on_each_pair's_order": {"agree": 1, "disagree": 0}, "mean_difference": 1.15, "mean_absolute_difference_as_percent_of_the_mean_size": 4.6, "mean_absolute_difference_in_changes_between_members_as_percent_of_their_mean_size": 24.1}, "PBEsol against r²SCAN+rVV10": {"on_each_member's_sign": {"agree": 2, "disagree": 0}, "on_each_pair's_order": {"agree": 1, "disagree": 0}, "mean_difference": 0.75, "mean_absolute_difference_as_percent_of_the_mean_size": 3.0, "mean_absolute_difference_in_changes_between_members_as_percent_of_their_mean_size": 3.4}, "LDA against r²SCAN+rVV10": {"on_each_member's_sign": {"agree": 2, "disagree": 0}, "on_each_pair's_order": {"agree": 1, "disagree": 0}, "mean_difference": -1.1, "mean_absolute_difference_as_percent_of_the_mean_size": 4.4, "mean_absolute_difference_in_changes_between_members_as_percent_of_their_mean_size": 20.7}}}, {"quantity": "the polar phase's e33, in C/m²", "methods_and_checks": ["DFT, for one domain at 0 K, from structures that the learned potential PET-MAD proposed. Each functional has its own relaxations. Signs are for an axis along the polarisation, as counted from the fluorite structure. This quantity wasn't checked against measurements in HfO2 or ZrO2."], "members": [{"member": "n = 0 (Hf16Zr16O64)", "r²SCAN+rVV10": -1.52, "r²SCAN": -1.38, "PBEsol": -1.44, "LDA": -1.61}, {"member": "n = 2 (Hf15Zr15Ge2O64)", "r²SCAN+rVV10": -1.77, "r²SCAN": -1.76, "PBEsol": -1.66, "LDA": -1.76}], "agreement": {"margin": 0.015, "all methods": {"on_each_member's_sign": {"agree": 2, "disagree": 0}, "on_each_pair's_order": {"agree": 1, "disagree": 0}}, "r²SCAN against r²SCAN+rVV10": {"on_each_member's_sign": {"agree": 2, "disagree": 0}, "on_each_pair's_order": {"agree": 1, "disagree": 0}, "mean_difference": 0.075, "mean_absolute_difference_as_percent_of_the_mean_size": 4.6, "mean_absolute_difference_in_changes_between_members_as_percent_of_their_mean_size": 52.0}, "PBEsol against r²SCAN+rVV10": {"on_each_member's_sign": {"agree": 2, "disagree": 0}, "on_each_pair's_order": {"agree": 1, "disagree": 0}, "mean_difference": 0.095, "mean_absolute_difference_as_percent_of_the_mean_size": 5.8, "mean_absolute_difference_in_changes_between_members_as_percent_of_their_mean_size": 12.0}, "LDA against r²SCAN+rVV10": {"on_each_member's_sign": {"agree": 2, "disagree": 0}, "on_each_pair's_order": {"agree": 1, "disagree": 0}, "mean_difference": -0.04, "mean_absolute_difference_as_percent_of_the_mean_size": 3.0, "mean_absolute_difference_in_changes_between_members_as_percent_of_their_mean_size": 40.0}}}, {"quantity": "the polar phase's d33 with its plane clamped, in pm/V", "methods_and_checks": ["DFT, for one domain at 0 K, from structures that the learned potential PET-MAD proposed. Each functional has its own relaxations. Signs are for an axis along the polarisation, as counted from the fluorite structure. This quantity wasn't checked against measurements in HfO2 or ZrO2."], "members": [{"member": "n = 0 (Hf16Zr16O64)", "r²SCAN+rVV10": -3.88, "r²SCAN": -3.49, "PBEsol": -3.83, "LDA": -4.16}, {"member": "n = 2 (Hf15Zr15Ge2O64)", "r²SCAN+rVV10": -4.55, "r²SCAN": -4.58, "PBEsol": -4.43, "LDA": -4.5}], "agreement": {"margin": 0.05, "all methods": {"on_each_member's_sign": {"agree": 2, "disagree": 0}, "on_each_pair's_order": {"agree": 1, "disagree": 0}}, "r²SCAN against r²SCAN+rVV10": {"on_each_member's_sign": {"agree": 2, "disagree": 0}, "on_each_pair's_order": {"agree": 1, "disagree": 0}, "mean_difference": 0.18, "mean_absolute_difference_as_percent_of_the_mean_size": 5.0, "mean_absolute_difference_in_changes_between_members_as_percent_of_their_mean_size": 62.7}, "PBEsol against r²SCAN+rVV10": {"on_each_member's_sign": {"agree": 2, "disagree": 0}, "on_each_pair's_order": {"agree": 1, "disagree": 0}, "mean_difference": 0.085, "mean_absolute_difference_as_percent_of_the_mean_size": 2.0, "mean_absolute_difference_in_changes_between_members_as_percent_of_their_mean_size": 10.4}, "LDA against r²SCAN+rVV10": {"on_each_member's_sign": {"agree": 2, "disagree": 0}, "on_each_pair's_order": {"agree": 1, "disagree": 0}, "mean_difference": -0.115, "mean_absolute_difference_as_percent_of_the_mean_size": 3.9, "mean_absolute_difference_in_changes_between_members_as_percent_of_their_mean_size": 49.3}}}, {"quantity": "the tetragonal phase's static permittivity normal to the film, with its fourfold axis in the film's plane", "methods_and_checks": ["DFT, for one domain at 0 K, from structures that the learned potential PET-MAD proposed. Each functional has its own relaxations. Against measurements, the static permittivity of stress-free cells in r²SCAN+rVV10 had errors of −31 to +145% (8 values) in HfO2 and its alloys and −11 to +27% (6 values) in ZrO2 and its alloys."], "members": [{"member": "n = 0 (Hf16Zr16O64)", "r²SCAN+rVV10": 91.2, "r²SCAN": 117.8, "PBEsol": 100.1, "LDA": 71.7}, {"member": "n = 2 (Hf15Zr15Ge2O64)", "note": "In every method the tetragonal cell has distorted with the cell's own period, and only 47 to 57% of the Hf and Zr that could have eight bonds keep them. That can halve its permittivity.", "r²SCAN+rVV10": 46.3, "r²SCAN": 68.4, "PBEsol": 44.2, "LDA": 41.1}], "agreement": {"margin": 0.7, "all methods": {"on_each_member's_sign": {"agree": 2, "disagree": 0}, "on_each_pair's_order": {"agree": 1, "disagree": 0}}, "r²SCAN against r²SCAN+rVV10": {"on_each_member's_sign": {"agree": 2, "disagree": 0}, "on_each_pair's_order": {"agree": 1, "disagree": 0}, "mean_difference": 24.4, "mean_absolute_difference_as_percent_of_the_mean_size": 35.4, "mean_absolute_difference_in_changes_between_members_as_percent_of_their_mean_size": 10.0}, "PBEsol against r²SCAN+rVV10": {"on_each_member's_sign": {"agree": 2, "disagree": 0}, "on_each_pair's_order": {"agree": 1, "disagree": 0}, "mean_difference": 3.4, "mean_absolute_difference_as_percent_of_the_mean_size": 8.0, "mean_absolute_difference_in_changes_between_members_as_percent_of_their_mean_size": 24.5}, "LDA against r²SCAN+rVV10": {"on_each_member's_sign": {"agree": 2, "disagree": 0}, "on_each_pair's_order": {"agree": 1, "disagree": 0}, "mean_difference": -12.3, "mean_absolute_difference_as_percent_of_the_mean_size": 18.0, "mean_absolute_difference_in_changes_between_members_as_percent_of_their_mean_size": 31.8}}}, {"quantity": "the monoclinic phase's static permittivity normal to the film, with its long axis (when stress-free) along the film's normal and its twofold axis in the film's plane", "methods_and_checks": ["DFT, for one domain at 0 K, from structures that the learned potential PET-MAD proposed. Each functional has its own relaxations. Against measurements, the static permittivity of stress-free cells in r²SCAN+rVV10 had errors of −31 to +145% (8 values) in HfO2 and its alloys and −11 to +27% (6 values) in ZrO2 and its alloys."], "members": [{"member": "n = 0 (Hf16Zr16O64)", "r²SCAN+rVV10": 15.4, "r²SCAN": 15.8, "PBEsol": 16.1, "LDA": 15.2}, {"member": "n = 2 (Hf15Zr15Ge2O64)", "r²SCAN+rVV10": 16.0, "r²SCAN": 16.5, "PBEsol": 16.7, "LDA": 15.7}], "agreement": {"margin": 0.2, "all methods": {"on_each_member's_sign": {"agree": 2, "disagree": 0}, "on_each_pair's_order": {"agree": 1, "disagree": 0}}, "r²SCAN against r²SCAN+rVV10": {"on_each_member's_sign": {"agree": 2, "disagree": 0}, "on_each_pair's_order": {"agree": 1, "disagree": 0}, "mean_difference": 0.45, "mean_absolute_difference_as_percent_of_the_mean_size": 2.9, "mean_absolute_difference_in_changes_between_members_as_percent_of_their_mean_size": 16.7}, "PBEsol against r²SCAN+rVV10": {"on_each_member's_sign": {"agree": 2, "disagree": 0}, "on_each_pair's_order": {"agree": 1, "disagree": 0}, "mean_difference": 0.7, "mean_absolute_difference_as_percent_of_the_mean_size": 4.5, "mean_absolute_difference_in_changes_between_members_as_percent_of_their_mean_size": 0.0}, "LDA against r²SCAN+rVV10": {"on_each_member's_sign": {"agree": 2, "disagree": 0}, "on_each_pair's_order": {"agree": 1, "disagree": 0}, "mean_difference": -0.25, "mean_absolute_difference_as_percent_of_the_mean_size": 1.6, "mean_absolute_difference_in_changes_between_members_as_percent_of_their_mean_size": 16.7}}}]}